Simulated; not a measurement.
{"formula": "Sr3Mn2Cu2Sb4", "space_group": "P-3m1", "property": "effective masses", "method": {"name": "r²SCAN+rVV10 without spin–orbit coupling or phonons, as the bare bands' conductivity masses, averaged over each edge's carriers at 300 K", "program": "The DFT code and BoltzTraP2 26.3.1", "known_error": "Our tests don't cover masses that fail their checks, or that are from a gap under 0.1 eV."}, "notes": ["Carrier masses, by BoltzTraP2 on the DFT code's bands in r²SCAN+rVV10 without spin–orbit coupling, whose gap is 0.09 eV. They are averaged over the carriers in all of a band edge's valleys at 300 K, with one relaxation time. The figures in these notes are only a guide, and aren't given as values.", "Values are capped at 50 mₑ. A heavier mass is only rough, and the interpolation's noise can make it far too light.", "The remaining notes are on the crystal's structure and ground state.", "r²SCAN+rVV10 can choose the wrong magnetic order, or give one to a crystal that really has none."], "caution": "Some of these results are doubtful; see the notes after them.", "structure": {"cell": {"a": 4.517, "c": 16.543}, "sites": [["Sr", "1a", 0, 0, 0], ["Sr", "2c", 0, 0, 0.2651], ["Mn", "2d", "1/3", "2/3", 0.4464], ["Cu", "2d", "1/3", "2/3", 0.8662], ["Sb", "2d", "1/3", "2/3", 0.1325], ["Sb", "2d", "1/3", "2/3", 0.61]], "relaxed_in": "r²SCAN+rVV10", "starting_structure": "a calculated one from the Alexandria database"}, "values": {"electron_mass_mₑ": null, "hole_mass_mₑ": null}, "ground_state": {"method": "r²SCAN+rVV10", "program": "dft", "energy_above_hull_meV_per_atom": 1, "magnetic_order": "antiferromagnetic"}, "notes_on_the_results": {"notes": ["Electrons: 0.64 mₑ in the ab plane and 530 along c, with a harmonic mean of 0.95. Their density-of-states mass, with all bands and valleys, is 2.70 mₑ. At the edge's own wavevector, the next band of its spin lies 0.01 eV higher. Among the states within 0.1 eV of the edge, that vertical distance falls to zero.", "Holes: 0.17 mₑ in the ab plane and 30.3 along c, with a harmonic mean of 0.26. Their density-of-states mass, with all bands and valleys, is 0.53 mₑ. Two bands of one spin meet at the edge, to within 5 meV.", "The magnetic cell is twice as large as the crystal's primitive cell. That folds the bands, so the next band can be the same one, brought from another wavevector.", "With a gap under 0.1 eV the masses are unsure, since a slight error in the levels could close it, or change a light mass greatly.", "The remaining notes are on the crystal's structure and ground state.", "Calculated moments can open a gap as narrow as this crystal's in one that is really a metal, as r²SCAN's do in TaSe₂, though a real gap may also be wider."]}, "run_times": {"this_property": ["r²SCAN+rVV10 single point with band energies, 6 runs (22 atoms, 225 k-points, spin-polarised): from 54 s (bands at 85 k-points) to 7.4 min (bands at 320 k-points) on 16 vCPUs, summing to 21 min.", "BoltzTraP2, band interpolation and Boltzmann transport (22 atoms, 28 bands, 273 irreducible k-points): 20 s on 4 vCPUs (AMD EPYC).", "Together these used 5.6 vCPU-hours."]}}